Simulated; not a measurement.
{"formula": "YScZn", "space_group": "Pnma", "property": "orbital make-up of the electronic states", "method": {"name": "r²SCAN, with Löwdin's projections of the states", "program": "our DFT code", "known_error": "In our tests on 61 crystals, our DFT code and VASP agreed within 0.05 eV on a centre and 1 point on a share nine times in ten, but another choice of orbitals often changes a share by 10 to 60% of itself, and typically moves a centre by 0.1 eV, or by 0.3 for an early metal's d and 0.7 for a metal's p."}, "notes": ["Our DFT code projects the states on free atoms' orbitals, made orthogonal by Löwdin's method, and our own script averages over energy, so counts and shares are approximate.", "A shell's centre is the mean energy of the middle 80% of its filled states, over all its element's atoms, and its marks are the means around their 10% and 90% points. Its count includes its share of the bonds, so a formally empty shell has one too.", "In our tests against measurement (in arXiv:1505.05245 and arXiv:2007.11150), r²SCAN put the d states of Zn and Cd 1.6 to 3.2 eV too high.", "Energies are from the Fermi level, and states are counted down to −17 eV. A shell may have gaps between its marks, so its centre is a mean and needn't be a level. Weight in a distant band can pull a mark far out, and the centre too.", "Densities of states are of both spins, and are converged to about 5%, except beside narrow peaks and in dips. Those at the Fermi level are averaged over about 0.1 eV, so beside a steep edge they take in its tail.", "The rest of the states lies in shells that aren't named, such as most elements' outer s, or in no orbital, as between the atoms. Most metals' empty p shells aren't projected on, so their neighbours' counts and shares take in part of that weight.", "The d shells of Y and Sc are wide enough to take in part of the neighbours' states, so their weight in the filled states and at the Fermi level can be too high."], "structure": {"cell": {"a": 6.311, "b": 4.969, "c": 8.819}, "sites": [["Y", "4c", 0.1797, 0.25, 0.0796], ["Sc", "4c", 0.0131, 0.25, 0.6989], ["Zn", "4c", 0.2086, 0.25, 0.4065]], "relaxed_in": "r²SCAN", "starting_structure": "a calculated one from the Open Quantum Materials Database"}, "values": {"filled_shells": {"Y 4d": {"electrons_per_atom": 2.6, "centre_eV": -1.45, "lower_mark_eV": -4.0, "upper_mark_eV": -0.4}, "Sc 3d": {"electrons_per_atom": 1.9, "centre_eV": -1.07, "lower_mark_eV": -3.3, "upper_mark_eV": -0.3}, "Zn 3d": {"electrons_per_atom": 9.9, "centre_eV": -7.12, "lower_mark_eV": -7.2, "upper_mark_eV": -7.0}}, "states_at_the_fermi_level_per_eV_per_atom": 0.25, "mean_states_per_eV_per_atom_in_ranges_from_the_fermi_level": {"−1.5 to 0 eV": 0.89, "−0.3 to 0 eV": 0.5, "0 to 0.3 eV": 0.5, "0 to 1.5 eV": 1.09}, "shares_at_the_fermi_level_percent": {"Sc 3d": 46, "Y 4d": 34, "Zn 3d": 1, "the rest": 19}, "states_at_the_fermi_level_per_eV_per_atom_of_its_element": {"Y 4d": 0.26, "Sc 3d": 0.34, "Zn 3d": 0.007}}, "ground_state": {"method": "r²SCAN", "program": "our DFT code", "energy_above_hull_meV_per_atom": 4, "magnetic_order": "none"}, "notes_on_the_results": {"notes": ["Within 1.5 eV of the Fermi level the density of states, per eV and atom and averaged over about 0.1 eV, is highest (1.49) at +0.85 eV. Within 1.5 eV of the Fermi level it is lowest (0.25) at the Fermi level."]}, "run_times": {"this_property": ["Our DFT code, r²SCAN single point with density of states (12 atoms, 168 k-points, 1,144-point k-mesh for the density of states): 25 s on 16 vCPUs (AMD EPYC)."]}}